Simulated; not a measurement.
{"formula": "Na2Sb4O7", "space_group": "C2/c", "property": "lattice thermal conductivity", "of": {"temperature_K": 300}, "method": {"name": "the phonons' Boltzmann equation with three-phonon, four-phonon and isotope scattering, and wave-like tunnelling between branches, on forces from r²SCAN", "program": "The DFT code, phono3py 4.13 and FourPhonon 1.3, with our own scripts for the force constants", "known_error": "In our test of r²SCAN near 300 K on 7 crystals with such strongly damped phonons, it was typically a factor of 1.4 from the measured value, and mostly too low."}, "notes": ["The conductivity is a mean over directions, for the perfect lattice as it is at 0 K, whether or not that survives to this temperature.", "The force constants were fitted to the forces in 70 randomly displaced supercells, with Born charges found by perturbation theory with r²SCAN.", "The strongest bonds set the cubic forces' share, which says little of a loosely held atom.", "The carriers' medians are weighted by the heat that each mode carries, and that of the free path needn't be the product of the other two. These medians follow whichever modes still carry the heat, so more scattering can raise them.", "Branches are counted from the lowest at each wavevector.", "The phonons' mesh has 270 wavevectors, and a listed mode's share of the heat is that of all its equivalent wavevectors together. The modes nearest Γ also stand for the longer waves that the mesh misses, so their shares, and those of the lowest frequencies, depend on the mesh. The four-phonon rates are sampled at random, so the lifetime and share of a mode that is scattered mostly that way can be far off.", "Tunnelling between branches is in the conductivity, and is left out of the shares of the heat and of the medians.", "An element's sites are numbered in the order in which the structure lists them.", "Wavevectors q are in the reciprocal axes of the conventional cell.", "The values leave out spin–orbit coupling.", "The remaining notes are on the crystal's structure and ground state.", "The gap in r²SCAN is typically 20 to 30% too narrow, by our tests."], "caution": "Some of these results are doubtful; see the notes after them.", "structure": {"cell": {"a": 11.259, "b": 16.712, "c": 5.688, "beta": 117}, "sites": [["Na", "8f", 0.0801, 0.0931, 0.0731], ["Sb", "8f", 0.1421, 0.2453, 0.682], ["Sb", "8f", 0.214, 0.4318, 0.2758], ["O", "4e", 0, 0.8044, 0.25], ["O", "8f", 0.1357, 0.1357, 0.4932], ["O", "8f", 0.2067, 0.3158, 0.0422], ["O", "8f", 0.1935, 0.0131, 0.8996]], "relaxed_in": "r²SCAN", "starting_structure": "a measured one from the Crystallography Open Database"}, "values": {"conductivity_W_per_m_K": 1.4, "conductivity_by_axis_W_per_m_K": {"a": 1.1, "b": 1.3, "c": 1.9}, "principal_conductivities_W_per_m_K": [0.97, 1.3, 1.9], "isotopically_pure_conductivity_W_per_m_K": 1.4, "conductivity_in_100_nm_grains_W_per_m_K": 1.2, "conductivity_by_axis_within_one_100_nm_grain_W_per_m_K": {"a": 0.87, "b": 1.1, "c": 1.6}, "frequency_below_which_heat_is_carried_in_100_nm_grains_cm-1": {"50%": 38, "90%": 227}, "percent_of_heat_by_the_lowest_three_branches_in_100_nm_grains": 57, "lattice_thermal_diffusivity_mm2_per_s": 0.76, "isochoric_heat_capacity_MJ_per_m3_K": 1.84, "heat_carriers": {"median_free_path_nm": 16, "median_speed_km_per_s": 1.8, "median_lifetime_ps": 10, "percent_of_heat_capacity_that_carries_half_the_heat": 0.85}, "frequency_below_which_heat_is_carried_cm-1": {"50%": 29, "90%": 167}, "percent_of_heat_by_frequency_cm-1": {"0 to 50": 69, "50 to 100": 15, "100 to 150": 4, "150 to 200": 2, "200 to 250": 1, "250 to 300": 1, "300 to 350": 2, "over 350": 4}, "percent_of_heat_by_branch": {"1": 29, "2": 23, "3": 15, "4": 5, "5": 4, "6": 2, "7 to 78": 22}, "modes_that_carry_the_most_heat": [{"branch": 1, "at": "q = (1/5, 0, 0)", "equivalent_wavevectors": 2, "frequency_cm-1": 11, "speed_km_per_s": 2.6, "lifetime_ps": 72, "percent_of_heat": 5.1}, {"branch": 3, "at": "q = (1/5, 0, 0)", "equivalent_wavevectors": 2, "frequency_cm-1": 16, "speed_km_per_s": 2.6, "lifetime_ps": 44, "percent_of_heat": 3.2}, {"branch": 1, "at": "q = (0, 1/3, 1/9)", "equivalent_wavevectors": 4, "frequency_cm-1": 16, "speed_km_per_s": 2.0, "lifetime_ps": 34, "percent_of_heat": 2.7}, {"branch": 2, "at": "q = (1/5, 0, −1/9)", "equivalent_wavevectors": 2, "frequency_cm-1": 15, "speed_km_per_s": 2.0, "lifetime_ps": 50, "percent_of_heat": 2.3}, {"branch": 1, "at": "q = (1/5, 0, −1/9)", "equivalent_wavevectors": 2, "frequency_cm-1": 14, "speed_km_per_s": 1.9, "lifetime_ps": 51, "percent_of_heat": 2.2}, {"branch": 1, "at": "q = (1/5, 1/3, 0)", "equivalent_wavevectors": 4, "frequency_cm-1": 11, "speed_km_per_s": 1.9, "lifetime_ps": 30, "percent_of_heat": 2.0}, {"branch": 1, "at": "q = (0, 0, 1/9)", "equivalent_wavevectors": 2, "frequency_cm-1": 11, "speed_km_per_s": 1.7, "lifetime_ps": 61, "percent_of_heat": 1.9}, {"branch": 3, "at": "q = (0, 1/3, 0)", "equivalent_wavevectors": 2, "frequency_cm-1": 20, "speed_km_per_s": 3.0, "lifetime_ps": 18, "percent_of_heat": 1.9}], "heat_capacity_weighted_anharmonic_linewidth_percent_of_frequency": 4.6, "cubic_forces_at_classical_thermal_displacements_percent_of_harmonic": 17, "four_phonon_percent_of_heat_carrying_phonons_scattering": 16, "tunnelling_percent_of_conductivity": 26}, "ground_state": {"method": "r²SCAN", "program": "dft", "energy_above_hull_meV_per_atom": 0, "magnetic_order": "none"}, "notes_on_the_results": {"notes": ["The direction of the lowest principal value lies 7° from the normal to b and c.", "The conductivity would be 16% higher without four-phonon scattering, and unchanged in the relaxation-time approximation.", "Our own correction for the longest sound waves, which phono3py's mesh samples poorly, gives 11% of the conductivity.", "The grains' walls are taken to scatter every phonon. The conductivity in grains includes 0.36 W/(m K) of tunnelling, which was calculated again with the walls' scattering added to the modes' widths. The values by axis within one grain include tunnelling.", "Tunnelling isn't calculated again for the mean values without four-phonon scattering and with one isotope of each element, but is held at 0.36 W/(m K).", "By the fitted force constants, the lowest optical mode at Γ is 36 cm⁻¹, with 48% of its kinetic energy on O (28% on O3), 33% on Na and 19% on Sb (14% on Sb1); and the lowest mode of the waves that double the cell, at q = (1/2, 1/2, 0), is 17 cm⁻¹, with 74% of its kinetic energy on Sb (46% on Sb2 and 28% on Sb1) and 18% on O. Under 40 cm⁻¹ the fit can be off by tens of cm⁻¹, and can hide a weak instability. A mode can be low because its atoms are heavy, so these shares needn't show which atom is held most loosely.", "At 300 K its phonons are strongly damped. Heat then also shifts their frequencies, which is left out, and can change the value by a third or more.", "A separate calculation of its harmonic spectrum, by frozen waves, found no imaginary mode at its own wavevectors."]}, "run_times": {"this_property": ["Drawing of randomly displaced supercells: 2 s on 4 vCPUs (AMD EPYC).", "r²SCAN single point, 70 runs: from 8 s (78 atoms, 4 k-points) to 38 s (130 atoms, 4 k-points) on 16 vCPUs (AMD EPYC), summing to 20 min.", "r²SCAN single point, 4 runs: from 26 s (104 atoms, 1 k-point) to 28 s (78 atoms, 2 k-points) on 4 vCPUs (AMD EPYC), summing to 1.8 min.", "r²SCAN DFPT permittivity and Born charges with their ground state (26 atoms, 24 k-points, further k-points of its own for the field's response): 23 s on 16 vCPUs (AMD EPYC).", "phono3py and FourPhonon, phonon Boltzmann transport with three-phonon scattering and randomly sampled four-phonon processes, after a fit of force constants to given forces (26 atoms, 270 three-phonon q-points): 13 min on 16 vCPUs (AMD EPYC).", "Together these used 9.1 vCPU-hours."]}}